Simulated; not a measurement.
{"formula": "Bi3In5S12", "space_group": "C2/m", "property": "point defect", "of": {"defect": "S on In's site", "site": ["In", "2a", 0, 0, 0]}, "method": {"name": "HSE06 supercell at one k-point, with the atoms held where r²SCAN left them after a search in PBEsol, and corrected for its size", "program": "VASP 6.6.1, with our DFT code for the band gap and the permittivities, and pydefect 0.10.1 for the correction"}, "notes": ["Only the nearest neighbours are listed, so longer bonds may be left out.", "The remaining notes are on the crystal's structure and ground state.", "With spin–orbit coupling a gap in r²SCAN is usually too narrow, so it needn't be nearer the real one than the gap without."], "caution": "The crystal's structure or ground state is in some doubt; see the notes after the results.", "values": {"host_band_gap_eV": 2.09, "stable_charges": [1, -1], "transition_levels": [{"charges": "+1/-1", "above_valence_band_eV": 0.79, "below_conduction_band_eV": 1.29}]}, "structure": {"cell": {"a": 33.423, "b": 3.892, "c": 14.464, "beta": 90.36}, "sites": [["Bi", "4i", 0.1344, 0, 0.4855], ["Bi", "4i", 0.3228, 0, 0.7699], ["Bi", "4i", 0.447, 0, 0.2902], ["In", "2a", 0, 0, 0], ["In", "2c", 0, 0, 0.5], ["In", "4i", 0.0698, 0, 0.22], ["In", "4i", 0.2179, 0, 0.9161], ["In", "4i", 0.3264, 0, 0.2799], ["In", "4i", 0.4022, 0, 0.0059], ["S", "4i", 0.0057, 0, 0.3187], ["S", "4i", 0.0621, 0, 0.9013], ["S", "4i", 0.1144, 0, 0.6816], ["S", "4i", 0.1251, 0, 0.1028], ["S", "4i", 0.193, 0, 0.3482], ["S", "4i", 0.2217, 0, 0.7372], ["S", "4i", 0.2277, 0, 0.0902], ["S", "4i", 0.3185, 0, 0.4591], ["S", "4i", 0.3376, 0, 0.1016], ["S", "4i", 0.397, 0, 0.6897], ["S", "4i", 0.4472, 0, 0.4729], ["S", "4i", 0.4661, 0, 0.8947]], "relaxed_in": "r²SCAN", "starting_structure": "a calculated one from the Materials Project"}, "ground_state": {"method": "r²SCAN", "program": "our DFT code", "energy_above_hull_meV_per_atom": 10, "magnetic_order": "none"}, "notes_on_the_results": {"notes": ["Charges from +3 to −1 were calculated, in a supercell of 120 atoms whose images lie 11.7 Å apart. There, at one mean-value k-point, away from Γ, VASP relaxed 20 defect structures with PBEsol, and then, with r²SCAN, the best at each charge that the defect held. A relaxation stops, often at its first step in the second functional, once it is predicted to gain under 4 meV more in the first or 8 meV in the second, and that gain is counted. One that runs out of steps may have up to 50 meV left. The size correction (after Kumagai and Oba) uses a static permittivity of 28 to 62 by axis. Of three sites it is on the one that is lowest at a charge of +3, by 0.24 and 0.49 eV in PBEsol. Its other charges were started only there, and on another site its levels may differ. Of the six sites that In has, only three were calculated.", "VASP then ran HSE06 on four of the defect's structures and on the perfect cell, with the atoms held. Those are the states that were stable in r²SCAN or might become so, and the hybrid hasn't tested any other charge. The valence-band top is the perfect cell's highest level, moved by r²SCAN's step from its k-point to the true top, and the gap of 2.1 eV is HSE06's by our DFT code. These values leave out spin–orbit coupling, which narrows the ground state's gap by 0.12 eV.", "As the Fermi level rises through the gap, the defect's charge goes from +1 to −1. (+1/−1) lies 0.79 eV above the valence-band top and 1.29 eV below the conduction-band bottom. It takes more than one electron at once (negative U), and there the charge 0 lies 0.11 eV higher.", "Counting from the valence-band top, the study from r²SCAN's energies, in the same gap, has (+1/0) at 0.75 eV; (0/−1) at 0.78 eV.", "At a charge of +1, it has 3 S at 2.10 to 2.12 Å, where In had 6 S at 2.53 to 2.71 Å (of which 3 S are now 3.06 to 3.20 Å away), and lies 0.6 Å off the site. At a charge of −1, it has 2 S at 2.08 Å, where In had 6 S at 2.53 to 2.71 Å (of which 4 S are now 3.07 to 3.14 Å away), and lies 0.6 Å off the site.", "The remaining notes are on the crystal's structure and ground state.", "The ground state's band edges weren't searched for again with spin–orbit coupling, so its gap with that may be too wide.", "Spin–orbit coupling narrows the gap in r²SCAN little, if at all. In our tests on such compounds of Pb, Bi or Po, that gap was typically 20 to 30% narrower than HSE06's, which may itself be too wide."], "on_the_method": {"known_error": "This sort of defect wasn't checked systematically, but donors' levels deeper than 0.1 eV were 0.3 eV from measured ones on average, and anion vacancies' 0.5 eV."}}, "run_times": {"this_property": ["Our DFT code, r²SCAN single point (40 atoms, 20 k-points): 7 s on 16 vCPUs (AMD EPYC).", "Our DFT code, HSE06 single point with band energies (40 atoms, 10 k-points, bands at 4 k-points): 4.7 min on 32 vCPUs (AMD EPYC).", "Our DFT code, r²SCAN single point with band energies (40 atoms, 40 k-points, bands at 4 k-points): 12 s on 16 vCPUs (AMD EPYC).", "Our DFT code, r²SCAN DFPT Γ-point phonons, permittivity and Born charges with their ground state (40 atoms, 40 k-points, further k-points of its own for the field's response): 10 min on 16 vCPUs (AMD EPYC).", "Our DFT code, r²SCAN DFPT Γ-point phonons with their ground state (40 atoms, 96 k-points): 39 min on 16 vCPUs (AMD EPYC).", "pydefect, finite-size charge corrections, 29 runs: 2 to 6 s each on 4 vCPUs, summing to 85 s.", "Its runs, timed or not, include those on the perfect crystal, and the semilocal search for the defect's structures."]}}